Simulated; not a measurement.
{"subject": "Segregation of C in place of Si to the coincidence interface of tetragonal MoSi2(110) with Ta-terminated WC-type TaN(0001)", "series": ["Guests in place of Si at the coincidence interface of tetragonal MoSi2(110) with Ta-terminated WC-type TaN(0001), in which the guest changes", "C in place of Si at the interfaces of MoSi2 (C11b), in which the other material or the faces that meet changes"], "method": "Plane-wave PAW r²SCAN, at a cutoff of 510 eV, with no spin–orbit coupling, zero-point energy or entropy. The periodic cell has 135 sites and one guest for every 0.71 nm² of the interface, 9.0 Å from its images. Its size is fixed, and its second interface, whose atoms are held, is 13.6 Å away across the MoSi2. The learned potential PET-MAD proposed forms at the interface from 80 starts. r²SCAN relaxed 7 of those forms, mostly the likeliest to be lowest. The perfect crystal, in a cell of 81 sites, was searched likewise. Throughout, the perfect crystal included, the guest replaces one Si atom. It may prefer another sort of site, which isn't compared here. A guest beside a vacancy wasn't tried, and a large one may lie lower there. Nor was it tried on the sites of the TaN or inside that, where it may lie lower. Relaxations ran to 0.015 eV/Å, looser than the program's default, on 6 k-points with a Gaussian smearing of 0.25 eV. Each energy is a single point on 34 k-points, at a smearing of 0.15 eV, with a search for lower electronic states, extrapolated to no smearing. In those the program solves a few k-points and interpolates to the rest, which isn't its default, and the search's trials take a coarser mesh. The other cells' meshes are about as dense. The other methods are such single points on r²SCAN's lowest structures, scaled to their own volume of MoSi2: PBEsol (480 eV, lengths × 0.9978) and RPBE (480 eV, lengths × 1.0101). Neighbours are an element's atoms up to 1.25 times as far as its nearest. A segregation energy is a form's energy less that of the guest's lowest form in the perfect crystal, so a negative one means that the interface binds it. The perfect crystal's lowest form was also relaxed in r²SCAN in a cell of 432 sites. That changes its lowest energy by -0.02 eV in r²SCAN, -0.01 eV in PBEsol and -0.01 eV in RPBE, and the segregation energies count from there. Whether the guest would dissolve or precipitate isn't tested.", "known_errors": "In our tests on 6 cases at interfaces, twice the area moved the lowest segregation energy by 0.04 eV on average (8% of the mean size, and at most 0.11 eV), and the change in the work of separation by 0.07 eV on average (8% of the mean size, and at most 0.18 eV). Harder searches on other potentials found a form over 0.05 eV lower, in the bulk or at the interface, in none of 20 random cases, and on the faces in 4 of 20. None of those tests had a compound wire or SiO2. In MoSi2 and WSi2 a defect's energy can converge slowly with the cell's size. So a weak binding's sign may differ at a lower coverage. ", "lab_check": "Too few measurements could be compared to pass or fail our segregation energies at interfaces. Against the only one, a loosely measured enthalpy at Al's interface with Al₂O₃, r²SCAN bound the guest too weakly, by 57% of the measured size.", "clean_interface": {"method": "r²SCAN", "surface_cells_of_wire_and_partner": [4, 9], "angle_between_their_shortest_lattice_vectors_deg": 0.1, "wire_strain_percent": 0, "partner_principal_strains_percent": [2.8, 2.5], "wire_thickness_A": 13.6, "partner_thickness_A": 11.0, "wire_atoms_in_a_full_layer": 12, "wire_atoms_added_at_the_interface": 0, "wires_outer_layers": [{"atoms": 12, "spacing_from_the_partners_first_layer_A": 2.36}], "pairs_across_the_interface": {"Mo-N": {"shortest_A": 3.85}, "Mo-Ta": {"shortest_A": 2.56, "within_3.89_A": {"pairs_per_nm2": 24.0, "mean_A": 3.26}}, "Si-N": {"shortest_A": 3.72}, "Si-Ta": {"shortest_A": 2.53, "within_3.37_A": {"pairs_per_nm2": 25.4, "mean_A": 2.82}}}, "work_of_separation_J_m2": 4.58, "work_of_parting_one_layer_within_the_wire_J_m2": 3.77, "found_by": "learned potentials' searches over translations and the number of the wire's formula units, with the lowest forms relaxed in r²SCAN. The orientation and termination were chosen, and the interface was kept sharp."}, "in_the_perfect_crystal": [{"form": "in place of Si", "r²SCAN": {"site_without_the_guest": {"neighbours": "9 Si at a mean 2.88 Å and 5 Mo at a mean 2.60 Å", "Voronoi_volume_A3": 13.4}, "guest_off_that_site_A": 0.59, "guest_to_neighbours_A": {"Si": [2.06], "Mo": [2.32, 2.32, 2.32, 2.32]}, "guest_Voronoi_volume_A3": 12.5, "largest_move_of_the_host_A": 0.07, "guest_Bader_charge_e": -1.3}}], "at_the_interface": [{"form": "in place of Si, 0.2 Å from the plane", "such_places_per_nm2": 1.41, "r²SCAN": {"site_without_the_guest": {"neighbours": "4 Si at a mean 2.62 Å, 4 Mo at a mean 2.64 Å and 2 Ta at a mean 2.75 Å", "Voronoi_volume_A3": 14.3}, "guest_off_that_site_A": 1.39, "guest_to_neighbours_A": {"Si": [1.89], "Ta": [2.17, 2.18, 2.31], "Mo": [2.33, 2.5]}, "guest_Voronoi_volume_A3": 12.4, "largest_move_of_the_host_A": 0.19, "guest_Bader_charge_e": -1.9, "segregation_energy_eV": -2.64}}, {"form": "off its site, 0.2 Å from the plane, with one Si site left empty 1.8 Å away", "such_places_per_nm2": 1.41, "r²SCAN": {"site_without_the_guest": {"neighbours": "4 Mo at a mean 2.57 Å, 6 Si at a mean 2.72 Å and 1 Ta at a mean 2.53 Å", "Voronoi_volume_A3": 13.2}, "guest_off_that_site_A": 1.81, "guest_to_neighbours_A": {"Si": [1.82], "Ta": [2.03, 2.33, 2.34], "Mo": [2.43, 2.46]}, "guest_Voronoi_volume_A3": 11.9, "largest_move_of_the_host_A": 0.35, "guest_Bader_charge_e": -2.15, "segregation_energy_eV": -2.53}}, {"form": "off its site, 0.2 Å from the plane, with one Si site left empty 1.5 Å away", "such_places_per_nm2": 1.41, "r²SCAN": {"site_without_the_guest": {"neighbours": "4 Si at a mean 2.63 Å, 4 Mo at a mean 2.68 Å and 3 Ta at a mean 2.85 Å", "Voronoi_volume_A3": 14.4}, "guest_off_that_site_A": 1.53, "guest_to_neighbours_A": {"Si": [1.89], "Ta": [2.18, 2.23, 2.3], "Mo": [2.44, 2.45]}, "guest_Voronoi_volume_A3": 12.8, "largest_move_of_the_host_A": 0.17, "guest_Bader_charge_e": -2.01, "segregation_energy_eV": -2.23}}, {"form": "in place of Si, 0.3 Å from the plane", "such_places_per_nm2": 1.41, "r²SCAN": {"site_without_the_guest": {"neighbours": "4 Si at a mean 2.66 Å, 4 Mo at a mean 2.61 Å and 3 Ta at a mean 2.86 Å", "Voronoi_volume_A3": 14.0}, "guest_off_that_site_A": 1.13, "guest_to_neighbours_A": {"Si": [1.91], "Ta": [2.16, 2.25, 2.26], "Mo": [2.4, 2.43]}, "guest_Voronoi_volume_A3": 12.6, "largest_move_of_the_host_A": 0.52, "guest_Bader_charge_e": -1.89, "segregation_energy_eV": -2.2}}, {"form": "in place of Si, 0.2 Å from the plane (the roomiest site)", "such_places_per_nm2": 1.41, "r²SCAN": {"site_without_the_guest": {"neighbours": "4 Si at a mean 2.64 Å, 4 Mo at a mean 2.65 Å and 2 Ta at a mean 2.76 Å", "Voronoi_volume_A3": 14.5}, "guest_off_that_site_A": 1.41, "guest_to_neighbours_A": {"Si": [1.97], "Ta": [2.14, 2.18, 2.29], "Mo": [2.32, 2.47]}, "guest_Voronoi_volume_A3": 12.5, "largest_move_of_the_host_A": 0.15, "guest_Bader_charge_e": -1.82, "segregation_energy_eV": -2.12}}, {"form": "off its site, on the plane, with one Si site left empty 2.0 Å away", "such_places_per_nm2": 1.41, "r²SCAN": {"site_without_the_guest": {"neighbours": "4 Mo at a mean 2.58 Å, 6 Si at a mean 2.71 Å and 1 Ta at a mean 2.53 Å", "Voronoi_volume_A3": 13.2}, "guest_off_that_site_A": 1.97, "guest_to_neighbours_A": {"Si": [1.9], "Ta": [2.01, 2.12, 2.3], "Mo": [2.05]}, "guest_Voronoi_volume_A3": 10.4, "largest_move_of_the_host_A": 1.02, "guest_Bader_charge_e": -2.08, "segregation_energy_eV": -1.95}}, {"form": "in place of Si, 3.4 Å from the plane (the tightest site)", "such_places_per_nm2": 1.41, "r²SCAN": {"site_without_the_guest": {"neighbours": "5 Si at a mean 2.57 Å and 5 Mo at a mean 2.60 Å", "Voronoi_volume_A3": 13.0}, "guest_off_that_site_A": 0.73, "guest_to_neighbours_A": {"Si": [1.96], "Mo": [2.22, 2.26, 2.27, 2.29]}, "guest_Voronoi_volume_A3": 11.8, "largest_move_of_the_host_A": 0.2, "guest_Bader_charge_e": -1.48, "segregation_energy_eV": -0.4}}], "lowest_form": {"segregation_energy_eV": {"r²SCAN": -2.64, "PBEsol": -2.31, "RPBE": -2.38}, "agreement": "The methods agree on the sign. In r²SCAN, PBEsol and RPBE the interface binds the guest. They span 0.33 eV, or 13% of the largest."}, "cohesion": {"method": "The cell is parted between its two materials by 13 Å of vacuum, with a dipole correction, and relaxed. The change in the work of separation is the guest's energy on the faces less that in its lowest form at the interface (Rice and Wang's measure), so a positive one strengthens it and a negative one embrittles it. This is ideal brittle parting, with no plasticity, and it matters only as far as the guest gathers there. r²SCAN relaxed 3 of the potential's forms on the faces. The two materials stay joined at the cell's second interface.", "lab_check": "This sort missed its lab check, of the sign of a guest's effect on adhesion. With the guest in the lowest form that counted on either face, r²SCAN (in some cases r²SCAN+rVV10) had the right sign in 12 of 13 cases where it lowers a measured adhesion, and in 6 of 11 where it raises one (3 of 11 before we found values on oxides' faces unsound, and stopped counting them). With the guest kept on the wire's face those were 9 of 13 and 9 of 11. Most of the measurements are loose, and a bare face can be far more reactive than a real one.", "doubts": ["Some of these results are doubtful; see the notes after them."], "with_the_guest_on_the_face_of_the_wire": {"form": "in place of Si, in the outermost plane of the face of MoSi2", "r²SCAN": {"site_without_the_guest": {"neighbours": "4 Si at a mean 2.61 Å and 4 Mo at a mean 2.61 Å"}, "guest_off_that_site_A": 0.99, "guest_to_neighbours_A": {"Si": [1.85], "Mo": [2.12, 2.12, 2.27]}, "largest_move_of_the_host_A": 0.3, "guest_Bader_charge_e": -1.7, "change_in_work_function_eV": 0.1, "segregation_energy_eV": -1.58}, "change_in_work_of_separation_eV_per_guest": {"r²SCAN": 1.06, "PBEsol": 0.98, "RPBE": 0.84}, "at_this_coverage": {"r²SCAN": {"J_m2": 0.24, "percent_of_the_clean_work": 5.2}}, "agreement": "The methods agree on the sign. In r²SCAN, PBEsol and RPBE it raises the work of this parting, which isn't the easiest. They span 0.22 eV, or 21% of the largest."}, "with_the_guest_on_the_face_of_the_other_material": {"form": "1.1 Å beyond the outermost plane of the face of TaN, with one Si site left empty on the other face", "r²SCAN": {"site_without_the_guest": {"neighbours": "4 Si at a mean 2.61 Å and 4 Mo at a mean 2.61 Å"}, "guest_to_neighbours_A": {"Ta": [2.05, 2.05, 2.06]}, "largest_move_of_the_host_A": 0.09, "guest_Bader_charge_e": -1.62, "change_in_work_function_eV": -0.11, "segregation_energy_eV": -3.59}, "change_in_work_of_separation_eV_per_guest": {"r²SCAN": -0.95, "PBEsol": -0.37, "RPBE": -0.9}, "at_this_coverage": {"r²SCAN": {"J_m2": -0.21, "percent_of_the_clean_work": -4.7}}, "agreement": "The methods agree on the sign. In r²SCAN, PBEsol and RPBE it lowers the work of separation of the interface. They span 0.58 eV, or 61% of the largest."}, "notes_on_the_results": {"doubts": ["In r²SCAN, on the faces, the cell without the guest is magnetic, which may be an artefact.", "The clean MoSi2 parts more easily within itself, so this isn't where the joint would break, and its own atoms may also gain by staying on the other face."]}}, "structure": {"about": "The lowest form at the interface, relaxed in r²SCAN, in Å, from the guest outwards. The interface is normal to z.", "cell": [[9.035, 0.0, 0.0], [4.496, 7.837, 0.0], [-0.118, 0.205, 24.664]], "atoms": "C 0.00 0.00 0.00; Si 1.27 -0.67 -1.23; Ta 1.45 -0.91 1.34; Ta -0.16 1.69 1.37; Ta -1.57 -0.88 1.44; Mo -0.93 -1.90 -0.98; Mo 1.29 1.92 -0.95; N -0.11 -0.03 2.88; Si -3.04 -0.39 -0.76; Si -0.88 3.20 -0.89; Si 0.15 1.35 -3.19; Si 0.13 -1.26 -3.26; Si 1.33 -3.12 -0.84; Ta 2.96 1.76 1.40; Si 3.61 0.59 -0.88; Ta -3.13 1.58 1.53; Ta -0.03 -3.56 1.42; Mo -2.11 0.04 -3.26; N 1.37 2.56 2.81; Mo 2.46 0.04 -3.21; N 2.89 -0.03 2.86; N 1.40 -2.66 2.87; N -1.64 2.57 2.89; N -1.61 -2.65 2.83; N -3.13 -0.10 2.94; Ta 1.39 -0.91 4.27; Si -2.09 2.63 -3.13; Ta -0.13 1.70 4.28; Si -2.05 -2.55 -3.26; Si -3.19 -3.17 -1.20; Ta -1.63 -0.93 4.29; Si 2.42 2.64 -3.18; Si 2.46 -2.58 -3.20; Ta -3.12 -3.51 1.30; Si 3.46 3.33 -0.87; Ta -4.64 -0.91 1.46; Mo 0.17 -3.86 -3.21; Ta 2.88 1.70 4.27; Si -4.32 -1.25 -3.18; Ta -0.12 -3.53 4.27; Si -0.96 0.69 -5.46; Ta -3.14 1.68 4.31; Si 1.34 -0.61 -5.48; N -0.12 -0.04 5.72; Si 4.70 1.37 -3.16; Mo -5.40 -1.97 -0.96; N 4.39 2.57 2.89; Mo -0.93 -1.92 -5.50; Mo 1.31 1.99 -5.47; N -4.64 -2.66 2.83; Mo 5.70 2.19 -0.94; Si -3.19 -0.60 -5.44; Ta -3.13 -3.53 4.24; Ta -4.64 -0.93 4.30; N 1.36 2.56 5.70; N 2.88 -0.05 5.72; N 1.38 -2.66 5.71; Si -0.95 3.31 -5.47; Si 1.31 -3.24 -5.46; N -1.64 2.56 5.73; N -1.64 -2.67 5.69; N -3.15 -0.05 5.74; Si 3.57 0.69 -5.48; Mo -4.33 -3.89 -3.23; Mo -3.21 2.01 -5.48; Si -3.21 -3.24 -5.49; Ta -6.21 -3.56 1.40; Si 3.59 3.31 -5.46; Ta 1.37 -0.92 7.15; Ta -0.14 1.69 7.16; Ta -1.65 -0.91 7.13; N 4.37 2.56 5.72; N -4.64 -2.66 5.71; Si 0.21 1.36 -7.73; Si 0.19 -1.28 -7.76; Ta 2.87 1.69 7.15; Ta -0.14 -3.53 7.12; Mo -5.45 -1.92 -5.48; Mo -2.06 0.03 -7.74; Ta -3.16 1.69 7.16; Mo 2.46 0.04 -7.75; Ta -6.14 -3.53 4.27; Si -2.03 -2.57 -7.75; Si -2.08 2.64 -7.74; Si 2.47 -2.57 -7.72; Si 2.45 2.65 -7.73; Ta -3.15 -3.53 7.12; N -0.12 -0.05 8.57; Ta -4.66 -0.92 7.18; Mo 0.21 -3.88 -7.75; Si -4.33 -1.28 -7.72; N 1.36 2.55 8.56; N -1.70 -2.64 8.49; N 1.36 -2.67 8.55; N 2.86 -0.05 8.61; N -1.65 2.57 8.57; N -3.15 -0.04 8.59; Si 4.73 1.36 -7.74; Mo -4.30 -3.88 -7.75; N 4.36 2.57 8.55; Si -0.95 0.67 -9.95; Ta -6.15 -3.53 7.15; Si 1.34 -0.62 -10.01; Ta -1.63 -0.90 9.97; N -4.66 -2.68 8.59; Ta 1.37 -0.97 10.02; Ta -0.11 1.69 10.11; Mo -0.90 -1.93 -10.04; Mo 1.35 2.01 -10.01; Si -3.15 -0.61 -9.95; Ta -0.25 -3.45 9.91; Ta 2.91 1.68 10.01; Si -0.92 3.31 -10.02; Si 1.35 -3.24 -10.04; Ta -3.13 1.76 10.02; Si 3.59 0.69 -10.02; Mo -3.18 1.98 -10.01; Si -3.16 -3.23 -10.02; Ta -3.16 -3.56 9.95; Ta -4.65 -0.95 10.12; Si 3.61 3.30 -10.06; Mo -5.44 -1.92 -10.00; Si 0.19 1.31 -12.03; Si 0.02 -1.04 12.28; Ta -6.21 -3.61 10.04; Mo -2.07 0.02 -12.24; Mo 2.44 0.05 -12.25; Si -2.08 -2.39 12.18; Si 2.42 -2.28 12.31; Si -2.09 2.77 12.30; Si -4.24 -1.28 -12.03; Si 2.31 2.90 12.29; Mo 0.36 -3.96 -12.27; Si 4.59 1.48 12.31; Mo -4.29 -3.84 -12.26"}, "run_times": ["relaxations with the learned potential PET-MAD, which propose the guest's sites, 3 runs (81 to 135 atoms): 62 to 444 s each on 16 vCPUs (AMD EPYC).", "r²SCAN relaxation, 16 runs (81 to 135 atoms): 51 to 3,954 s each on 8 vCPUs (AMD EPYC, Intel Xeon).", "r²SCAN single point, with a search for lower electronic states, in the DFT code, 4 runs (81 atoms): 231 to 533 s each on 8 vCPUs (AMD EPYC, Intel Xeon).", "PBEsol stresses of the perfect crystal, for its lattice, in the DFT code (3 atoms): 20 s on 16 vCPUs (AMD EPYC).", "PBEsol single point, with a search for lower electronic states, in the DFT code, 4 runs (81 atoms): 141 to 196 s each on 8 vCPUs (AMD EPYC, Intel Xeon).", "RPBE stresses of the perfect crystal, for its lattice, in the DFT code (3 atoms): 19 s on 16 vCPUs (AMD EPYC).", "RPBE single point, with a search for lower electronic states, in the DFT code, 4 runs (81 atoms): 165 to 208 s each on 8 vCPUs (AMD EPYC, Intel Xeon).", "r²SCAN single point, with a search for lower electronic states, in the DFT code (135 atoms): 815 s on 16 vCPUs (AMD EPYC).", "r²SCAN single point, with a search for lower electronic states, in the DFT code, 11 runs (135 to 432 atoms): 43 to 124 s each on one H100.", "PBEsol single point, with a search for lower electronic states, in the DFT code, 5 runs (135 to 432 atoms): 22 to 67 s each on one H100.", "PBEsol single point, with a search for lower electronic states, in the DFT code, 2 runs (135 atoms): 23 to 97 s each on one H200.", "RPBE single point, with a search for lower electronic states, in the DFT code, 5 runs (135 to 432 atoms): 25 to 79 s each on one H100.", "RPBE single point, with a search for lower electronic states, in the DFT code, 2 runs (135 atoms): 31 to 83 s each on one H200.", "r²SCAN relaxation, in which at least one calculation stopped for want of memory, 4 runs: 488 to 2,076 s each on 8 vCPUs (AMD EPYC, Intel Xeon).", "r²SCAN relaxation (135 atoms): 16 s on one H200.", "r²SCAN relaxation, 4 runs (135 to 432 atoms): 15 to 23 s each on one H100.", "r²SCAN single point, with a search for lower electronic states, in the DFT code (135 atoms): 166 s on one H200.", "r²SCAN single point, with a search for lower electronic states, in the DFT code, in which at least one calculation stopped for want of memory: 200 s on 16 vCPUs (Intel Xeon).", "rev-vdW-DF2 stresses of the perfect crystal, for its lattice, in the DFT code (3 atoms): 36 s on 16 vCPUs (Intel Xeon).", "rev-vdW-DF2 single point, with a search for lower electronic states, in the DFT code, 2 runs (81 atoms): 114 to 119 s each on 8 vCPUs (AMD EPYC).", "rev-vdW-DF2 single point, with a search for lower electronic states, in the DFT code, 2 runs (432 atoms): 28 to 34 s each on one H100."]}